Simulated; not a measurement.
{"formula": "Mg3Hf2TiN6", "space_group": "C2/m", "property": "relaxed structure and formation energy", "method": {"name": "r²SCAN", "program": "dft", "known_error": "On compounds other than oxides and halides in our tests, it missed measured formation enthalpies by 0.06 eV per atom and volumes by 1.6% on average. Its competing phases and elements may have used one too. Put on one zero, their energies agreed within 0.13 meV per atom in nine of ten, but about one magnetic run in fifty ended in another state."}, "notes": ["A learned potential took the relaxation's first steps, and DFT finished it. No distortion of lower symmetry was looked for, except any that an order of spins or orbitals brings, so the crystal may be unstable against one.", "The values with spin–orbit coupling rest on a further run, with no atom moved. All the others leave it out.", "The hull is built from a list of measured and predicted phases of these elements, in the same method. Most of those were relaxed by a learned potential and then loosely by DFT, which in a few left the potential's cell as it was.", "In our tests the cohesive energies of 22 transition metals missed by 0.4 eV per atom on average, and a compound carries its elements' errors in proportion.", "A label such as Mg1 counts that element's sites, in the structure's order.", "The formation energy is relative to hcp Mg, hcp Hf, ω-Ti (lower in r²SCAN than its usual form) and N₂ molecules.", "Our list of phases has no other structure of this formula, so none was compared."], "values": {"formation_energy_eV_per_atom": -1.616, "energy_above_hull_meV_per_atom": 25, "cohesive_energy_eV_per_atom": 5.89, "band_gap_eV": 1.09, "gap_is_direct": false, "least_direct_gap_eV": 1.24, "density_g_per_cm3": 7.23, "volume_Å3_per_atom": 10.76, "magnetic_order": "none", "formation_energy_with_spin_orbit_eV_per_atom": -1.616, "band_gap_with_spin_orbit_eV": 1.07, "least_direct_gap_with_spin_orbit_eV": 1.22, "dimensions_of_bonding": 3, "is_polar": false, "nearest_neighbours_Å": {"Ti–N": 2.11, "Hf–N": 2.16, "Mg–N": 2.19}, "neighbours": {"Mg1 and Mg2": "6 N at 2.19 to 2.36 Å [MgN₆ octahedron, angles 86 to 94°]", "Hf": "6 N at 2.16 to 2.21 Å, 6 Mg at 3.08 to 3.16 Å, 2 Ti at 3.10 Å and 4 Hf (2 at 3.13 and 2 at 3.19 Å) [HfN₆ octahedron, angles 86 to 93°]", "Ti": "6 N (2 at 2.11 and 4 at 2.13 Å), 6 Mg (4 at 3.08 and 2 at 3.11 Å), 4 Hf at 3.10 Å and 2 Ti at 3.13 Å [TiN₆ octahedron, angles 85 to 95°]", "N1": "1 Ti at 2.11 Å, 2 Hf at 2.17 Å and 3 Mg (2 at 2.22 and 1 at 2.36 Å)", "N2": "3 Hf (2 at 2.20 and 1 at 2.21 Å) and 3 Mg (1 at 2.23 and 2 at 2.24 Å)", "N3": "2 Ti at 2.13 Å, 1 Hf at 2.16 Å and 3 Mg (1 at 2.19 and 2 at 2.29 Å)"}, "shortest_distances_of_other_pairs_Å": {"Mg–Mg": 3.1}, "lowest_mixture_of_other_formulas": [{"formula": "MgHfN2", "space_group": "I4_1/amd", "share_of_atoms": 0.667, "formation_energy_eV_per_atom": -1.68, "structure_is_by_analogy": true}, {"formula": "MgTiN2", "space_group": "R-3m", "share_of_atoms": 0.333, "formation_energy_eV_per_atom": -1.564, "structure_is_from": "the Materials Project"}], "energy_above_that_mixture_meV_per_atom": 25}, "structure": {"cell": {"a": 13.595, "b": 3.129, "c": 6.229, "beta": 102.96}, "sites": [["Mg", "2a", 0, 0, 0], ["Mg", "4i", 0.3371, 0, 0.6676], ["Hf", "4i", 0.3352, 0, 0.172], ["Ti", "2c", 0, 0, 0.5], ["N", "4i", 0.1592, 0, 0.5844], ["N", "4i", 0.1681, 0, 0.0772], ["N", "4i", 0.498, 0, 0.2674]], "relaxed_in": "r²SCAN", "before_relaxation": {"source": "a calculated one from the Alexandria database", "space_group": "C2/m", "cell": {"a": 13.664, "b": 3.145, "c": 6.262, "beta": 103.01}, "sites": [["Mg", "2a", 0, 0, 0], ["Mg", "4i", 0.3369, 0, 0.6676], ["Hf", "4i", 0.3352, 0, 0.1719], ["Ti", "2c", 0, 0, 0.5], ["N", "4i", 0.1594, 0, 0.5851], ["N", "4i", 0.1684, 0, 0.0766], ["N", "4i", 0.4978, 0, 0.2672]]}}, "notes_on_the_results": {"notes": ["Through its 6 N, Mg1 shares edges with 6 Mg, 4 Hf and 2 Ti, and corners with 2 Hf and 4 Ti. Through its 6 N, Mg2 shares edges with 6 Mg, 4 Hf and 2 Ti, and corners with 5 Hf and 1 Ti. Through its 6 N, Hf shares edges with 6 Mg, 4 Hf and 2 Ti, and corners with 6 Mg. Through its 6 N, Ti shares edges with 6 Mg, 4 Hf and 2 Ti, and corners with 6 Mg.", "No lower state came from starting with parallel or opposed spins.", "The band gap is indirect, from Γ to the zone-boundary point k = (1, 0, 0). The least direct gap lies at Γ. Here k is in the reciprocal axes of the conventional cell.", "At its size, the gap in r²SCAN is typically 20 to 40% too narrow, by our tests, and can be under half the real one."]}, "run_times": {"relaxation_and_ground_state": ["The learned potential PET-MAD, first guess at the structure, which DFT may not use (12 atoms): 12 s on 4 vCPUs (Intel Xeon).", "r²SCAN single point, 4 runs (12 atoms): from 8 s (60 k-points, light settings) to 20 s (288 k-points) on 4 vCPUs (AMD EPYC), summing to 48 s.", "r²SCAN single point (24 atoms, 30 k-points, spin-polarised, light settings): 8 s on 16 vCPUs (AMD EPYC).", "r²SCAN relaxation (12 atoms, 80 k-points, 6 steps): 15 s on 4 vCPUs (AMD EPYC).", "r²SCAN single point with band energies (12 atoms, 80 k-points, bands at 156 k-points): 10 s on 16 vCPUs (AMD EPYC).", "r²SCAN single point with band energies, 2 runs (12 atoms, 80 k-points): 9 s (bands at 22 k-points) and 10 s (bands at 11 k-points) on 4 vCPUs (AMD EPYC).", "r²SCAN+SOC single point with band energies (12 atoms, 60 k-points, bands at 10 k-points): 11 s on 16 vCPUs (AMD EPYC).", "Together these used 14 vCPU-minutes."]}}